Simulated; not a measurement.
{"formula": "ScMoB2", "space_group": "Pmc2_1", "property": "electric field gradients and quadrupole couplings", "method": {"name": "r²SCAN", "program": "dft", "known_error": "In our tests on 74 crystals, 83 quadrupole couplings of various elements lay typically 10% from the measured ones, and within 25% four times in five, though small ones can be far off."}, "notes": ["The gradients are for atoms at rest. Vzz is the tensor's principal value of largest size. A coupling is the size of eQVzz/h, for the isotope's tabulated quadrupole moment Q (Stone, IAEA, INDC(NDS)-0833, 2021). A site's number counts its element's sites in the structure's order."], "caution": "Some of these results are doubtful; see the notes after them.", "structure": {"cell": {"a": 3.108, "b": 4.809, "c": 6.133}, "sites": [["Sc", "2a", 0, 0.1287, 0], ["Mo", "2b", 0.5, 0.3863, 0.3501], ["B", "2a", 0, 0.3603, 0.6351], ["B", "2b", 0.5, 0.1806, 0.6936]], "relaxed_in": "r²SCAN", "starting_structure": "a calculated one from the Alexandria database"}, "values": {"sites": {"Sc": {"Vzz_1e21_V_per_m2": 0.89, "asymmetry": 0.34, "isotope": "45Sc", "quadrupole_coupling_size_MHz": 4.76, "highest_NQR_line_MHz": 1.01}, "Mo": {"Vzz_1e21_V_per_m2": 7.52, "asymmetry": 0.39, "isotope": "95Mo", "quadrupole_coupling_size_MHz": 4.0, "highest_NQR_line_MHz": 1.17}, "B1": {"Vzz_1e21_V_per_m2": -0.09, "asymmetry": 0.98, "isotope": "11B", "quadrupole_coupling_size_MHz": 0.084, "highest_NQR_line_MHz": 0.048}, "B2": {"Vzz_1e21_V_per_m2": 0.29, "asymmetry": 0.88, "Vzz_axis": "at 59° to its shortest bond (to B)", "isotope": "11B", "quadrupole_coupling_size_MHz": 0.289, "highest_NQR_line_MHz": 0.162}}}, "ground_state": {"method": "r²SCAN", "program": "dft", "energy_above_hull_meV_per_atom": 62, "magnetic_order": "none"}, "notes_on_the_results": {"notes": ["By Löwdin's projections, B1's p orbital along the axis of Vzz holds 0.93 electrons, and the two across it 0.87 each on average; B2's p orbital along the axis of Vzz holds 0.93 electrons, and the two across it 0.89 each on average. These counts move charge from anions to cations, so they compare only between sites with like neighbours, and to about 0.03 electron. In our tests an imbalance of under 0.2 electron followed the gradient poorly.", "At Sc and Mo, a coarser mesh of k-points may change the gradient by up to a quarter, or by 0.04 × 10²¹ V/m² where it is small.", "Where the asymmetry is near 1, Vzz's sign and axis say little."]}, "run_times": {"this_property": ["r²SCAN single point with electric field gradients, 2 runs (8 atoms): 11 s (2,080 k-points) and 23 s (4,312 k-points) on 16 vCPUs (Intel Xeon).", "r²SCAN single point (8 atoms, 960 k-points): 19 s on 4 vCPUs (AMD EPYC).", "Together these used 10 vCPU-minutes."]}}